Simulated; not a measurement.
{"formula": "KPbAcO3", "space_group": "P2_1/m", "property": "relaxed structure and formation energy", "method": {"name": "r²SCAN+rVV10", "program": "dft", "known_error": "On layered crystals in our tests, it missed measured formation enthalpies by 0.08 eV per atom and volumes by 1.9% on average."}, "notes": ["The values with spin–orbit coupling rest on a further run, with no atom moved. All the others leave it out. In our tests on four compounds of Pb, formation energies lay 0.12 eV per atom below measured enthalpies on average without the coupling, and 0.03 below with it.", "The hull is built from a list of measured and predicted phases of these elements, in the same method. Most of those were relaxed by a learned potential and then loosely by DFT, which in a few left the potential's cell as it was.", "Without spin–orbit coupling, which lowers free atoms of Tl, Pb, Bi and Po, the cohesive energy is too high.", "A label such as O1 counts that element's sites, in the structure's order.", "The formation energy is relative to bcc K, fcc Pb, fcc Ac and O₂ molecules.", "Our list of phases has no other structure of this formula, so none was compared.", "Actinium has no stable isotope, so this crystal is radioactive.", "The gap in r²SCAN+rVV10 is typically 20 to 30% too narrow, by our tests.", "With spin–orbit coupling a gap in r²SCAN+rVV10 is usually too narrow, so it needn't be nearer the real one than the gap without."], "values": {"formation_energy_eV_per_atom": -2.266, "energy_above_hull_meV_per_atom": 103, "cohesive_energy_eV_per_atom": 5.0, "band_gap_eV": 2.39, "gap_is_direct": false, "least_direct_gap_eV": 2.6, "density_g_per_cm3": 7.22, "volume_Å3_per_atom": 19.98, "magnetic_order": "none", "formation_energy_with_spin_orbit_eV_per_atom": -2.227, "band_gap_with_spin_orbit_eV": 2.22, "least_direct_gap_with_spin_orbit_eV": 2.49, "dimensions_of_bonding": 3, "is_polar": false, "nearest_neighbours_Å": {"Pb–O": 2.25, "Ac–O": 2.48, "K–O": 2.79}, "neighbours": {"K": "5 O (2 at 2.79, 2 at 2.84 and 1 at 3.13 Å) [distorted KO₅ square pyramid; 1 more O at 3.60 Å]", "Pb": "5 O (1 at 2.25, 2 at 2.40 and 2 at 2.93 Å) [distorted PbO₃ trigonal pyramid; 1 more O at 3.42 Å]", "Ac": "6 O at 2.48 to 2.55 Å [AcO₆ octahedron, angles 78 to 103°]", "O1": "2 Pb at 2.40 Å, 1 Ac at 2.48 Å and 2 K at 2.79 Å", "O2": "3 Pb (1 at 2.25 and 2 at 2.93 Å), 2 Ac at 2.53 Å and 1 K at 3.13 Å", "O3": "3 Ac (2 at 2.51 and 1 at 2.55 Å) and 2 K at 2.84 Å"}, "shortest_distances_of_other_pairs_Å": {"K–Pb": 3.49, "Pb–Ac": 3.65, "K–K": 3.75, "Pb–Pb": 3.75, "Ac–Ac": 3.75, "K–Ac": 3.75}, "lowest_mixture_of_other_formulas": [{"formula": "K2Pb2O3", "space_group": "I2_13", "share_of_atoms": 0.583, "formation_energy_eV_per_atom": -1.449, "structure_is_from": "the Materials Project"}, {"formula": "Ac2O3", "space_group": "P-3m1", "share_of_atoms": 0.417, "formation_energy_eV_per_atom": -3.659, "structure_is_from": "the Materials Project"}], "energy_above_that_mixture_meV_per_atom": 103}, "structure": {"cell": {"a": 7.059, "b": 3.748, "c": 9.088, "beta": 94.38}, "sites": [["K", "2e", 0.1043, 0.25, 0.303], ["Pb", "2e", 0.7413, 0.25, 0.0195], ["Ac", "2e", 0.4021, 0.25, 0.6626], ["O", "2e", 0.1447, 0.25, 0.8335], ["O", "2e", 0.4949, 0.25, 0.162], ["O", "2e", 0.6914, 0.25, 0.5114]], "relaxed_in": "r²SCAN+rVV10", "before_relaxation": {"source": "a calculated one from the Alexandria database", "space_group": "P2_1/m", "cell": {"a": 7.275, "b": 3.787, "c": 9.4, "beta": 94.92}, "sites": [["K", "2e", 0.1179, 0.25, 0.2958], ["Pb", "2e", 0.7349, 0.25, 0.0365], ["Ac", "2e", 0.3992, 0.25, 0.6549], ["O", "2e", 0.147, 0.25, 0.8233], ["O", "2e", 0.4959, 0.25, 0.1753], ["O", "2e", 0.6819, 0.25, 0.5152]]}}, "notes_on_the_results": {"notes": ["DFT reaches this structure both by itself and after a learned potential has taken the relaxation's first steps. No distortion of lower symmetry was looked for, except any that an order of spins or orbitals brings, so the crystal may be unstable against one.", "Through its 5 O, Pb shares edges with 4 Pb and 3 Ac, and corners with 2 Ac. Through its 6 O, Ac shares edges with 3 Pb and 4 Ac, and corners with 2 Pb. That count leaves out K.", "No moments survive from a start with parallel spins.", "The band gap is indirect, from a point near k = (0.5, 0.45, −0.5) to the zone-boundary point k = (0, 0, 0.5). The least direct gap lies at the zone-boundary point k = (0, 0, 0.5). Here k is in the reciprocal axes of the conventional cell."]}, "run_times": {"relaxation_and_ground_state": ["The learned potential PET-MAD, first guess at the structure, which DFT may not use (12 atoms): 13 s on 4 vCPUs (AMD EPYC).", "r²SCAN+rVV10 single point, 3 runs (12 atoms): from 24 s (30 k-points) to 33 s (40 k-points, spin-polarised) on 4 vCPUs, summing to 89 s.", "r²SCAN+rVV10 single point (12 atoms, 168 k-points): 29 s on 16 vCPUs (Intel Xeon).", "r²SCAN+rVV10 relaxation, 2 runs (12 atoms, 40 k-points): 1.7 min (13 steps) and 2.5 min (14 steps) on 16 vCPUs (Intel Xeon).", "r²SCAN+rVV10 relaxation (12 atoms, 24 k-points, 6 steps): 63 s on 4 vCPUs (AMD EPYC).", "r²SCAN+rVV10 single point with band energies, 2 runs (12 atoms, 40 k-points): 7 s (bands at 47 k-points) and 26 s (bands at 96 k-points) on 16 vCPUs.", "r²SCAN+rVV10 single point with band energies (12 atoms, 40 k-points, bands at 16 k-points): 16 s on 4 vCPUs (AMD EPYC).", "r²SCAN+rVV10+SOC single point with band energies, 2 runs (12 atoms, 30 k-points): 63 s (bands at 14 k-points) and 9.0 min (with a search for the band edges over many further k-points) on 16 vCPUs (Intel Xeon).", "Together these used 4.3 vCPU-hours."]}}